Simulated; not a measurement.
{"formula": "Tl3NpSe4", "space_group": "C2/c", "property": "magnetic ground state among collinear orders", "method": {"name": "r²SCAN+rVV10", "program": "dft", "known_error": "On compounds of Ce, Yb and the actinides in our tests, it told rightly whether a magnet has a net moment or is an antiferromagnet in 29 of 41, and gave moments to 30 of 43 that have no magnetic order. Its competing phases and elements may have used any of our builds. Put on one zero, their energies agreed within 0.13 meV per atom in nine of ten, but about one magnetic run in fifty ended in another state."}, "notes": ["The moments are spins alone, and a site's is that within a sphere whose radius is about 0.4 of its atom's shortest bond.", "A label such as Np1 counts that element's sites, in the structure's order.", "The values with spin–orbit coupling rest on a further run, with no atom moved and the spins started along c. All the others leave it out. A small change in an actinide's spin doesn't show that the coupling matters little.", "A partly filled 5f shell has several states in r²SCAN, and a calculation can end in one that is up to 0.1 eV per atom above the lowest, with another gap and another ranking of the magnetic orders. An order of the 5f electrons can distort a crystal far more here than it really does: in our tests it strained a cubic one by 3.5%.", "The moments on neptunium are the spins alone, without the orbital moment, which opposes the spin and is usually as large or larger. The real moments on neptunium, and their order, may be quite different, or they may vanish.", "r²SCAN puts the filled 5f levels of neptunium too high and the empty ones too low, so the real gap may be much wider than r²SCAN's."], "caution": "Some of these results are doubtful; see the notes after them.", "structure": {"cell": {"a": 15.732, "b": 17.553, "c": 7.211, "beta": 107.38}, "sites": [["Tl", "4e", 0, 0.1861, 0.25], ["Tl", "4e", 0, 0.7048, 0.25], ["Tl", "8f", 0.2486, 0.1869, 0.7262], ["Tl", "8f", 0.2496, 0.4341, 0.7507], ["Np", "4e", 0, 0.4408, 0.25], ["Np", "4e", 0, 0.9363, 0.25], ["Se", "8f", 0.0977, 0.3247, 0.506], ["Se", "8f", 0.1056, 0.0487, 0.4972], ["Se", "8f", 0.1088, 0.448, 0.0023], ["Se", "8f", 0.1175, 0.1814, 0.9589]], "relaxed_in": "r²SCAN+rVV10", "starting_structure": "a calculated one from the Alexandria database"}, "values": {"magnetic_order": "ferromagnetic", "kind_of_order_is_decided_in_this_method": false, "net_moment_μB_per_formula_unit": 3.0, "magnetisation_T": 0.15, "site_moments_μB": {"Np1": 3.09, "Np2": 3.08, "Se4": -0.04, "Se1": -0.05, "Se2": -0.08, "Se3": -0.07}, "with_spin_orbit": {"sizes_of_spin_moments_μB": {"Np": 2.91}, "net_spin_moment_μB_per_formula_unit": 2.88}, "without_it_on_the_same_k_points": {"sizes_of_spin_moments_μB": {"Np": 3.08}, "net_spin_moment_μB_per_formula_unit": 3.0}, "list_of_orders_from_another_structure_or_filling": [{"order": "spins opposed in none of the Np–Np pairs at 4.21 Å, all at 7.56 Å and none at 7.83 Å", "energy_meV_per_magnetic_atom": -10.1}, {"order": "spins opposed in all of the Np–Np pairs at 4.21 Å, none at 7.56 Å and all at 7.83 Å", "energy_meV_per_magnetic_atom": -9.0}, {"order": "spins opposed in none of the Np–Np pairs at 4.21 Å, all at 7.56 Å and all at 7.83 Å", "energy_meV_per_magnetic_atom": -8.5}, {"order": "spins opposed in all of the Np–Np pairs at 4.21 Å, all at 7.56 Å and none at 7.83 Å", "energy_meV_per_magnetic_atom": -8.4}, {"order": "parallel spins", "energy_meV_per_magnetic_atom": 0}]}, "ground_state": {"method": "r²SCAN+rVV10", "program": "dft", "energy_above_hull_meV_per_atom": 42}, "notes_on_the_results": {"notes": ["By their coarse meshes of k-points, the list's energies can be several meV off.", "The runs in the list of orders had another structure, spin state or filling of the orbitals than the ground state, so their energies don't measure the coupling of its spins.", "The crystal's relaxation began in space group P2/c with 16 atoms in the primitive cell, and didn't keep that symmetry.", "The magnetic order is undecided, since an order that lay near or below parallel spins in rougher runs has no final run on this structure. The values are for the lowest that has one.", "This is the lowest state found from 16 collinear starts. The list's distances and energies, per Np, are from rougher runs with fewer k-points, on one structure from earlier in the search, far from the final one. With the two compared states relaxed and with the full k-points, the best other state (spins opposed in all of the pairs at 4.21 Å, all at 7.56 Å and none at 7.83 Å) lies 3.0 meV per Np higher. The list leaves out further states, from +3.9 up.", "Parallel spins gain 306 meV per Np by a distortion that changes the crystal's symmetry, to which an opposed order led. Much of that gain may come from another filling of the f orbitals, and not from the atoms' moves.", "Another order, which lay 9.0 meV per Np below parallel spins in the rougher runs, has no final run on this state's structure. So their lead may be smaller.", "The ground state's band edges weren't searched for again with spin–orbit coupling, so its gap with that may be too wide."]}}